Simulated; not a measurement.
{"formula": "LaCeO2Se", "space_group": "P3m1", "property": "refractive index and optical absorption", "method": {"name": "r²SCAN by independent particles, moved to HSE06's gap, without excitons, local fields, phonons or spin–orbit coupling", "program": "dft", "known_error": "We have no test on magnets, and in our tests on 54 other crystals with direct gaps over 1.2 eV, it missed the refractive index measured below the gap by 3% on average."}, "notes": ["Spin–orbit coupling, which is left out, splits a partly filled f shell, and may change the gap and this spectrum markedly.", "The onsets share the error of HSE06's gap. We have no test on such magnets, and in our tests on 44 magnetic insulators of 3d metals HSE06 missed the measured gap by 0.7 eV on average.", "The remaining notes are on the crystal's structure and ground state.", "r²SCAN leaves the 4f electron of trivalent Ce at the Fermi level, which can make an insulator a metal. A partly filled 4f shell has several states in r²SCAN, and a calculation can end in one that is up to 0.1 eV per atom above the lowest.", "Beside the open 4f shell of trivalent Ce, Eu or Yb, the gap in r²SCAN usually opens at the 4f levels, and was 4 to 8 times too narrow in our tests on five oxides.", "r²SCAN can choose the wrong magnetic order, or give one to a crystal that really has none."], "caution": "Some of these results are doubtful; see the notes after them.", "values": {"refractive_index_at_long_wavelengths": 2.17, "electronic_permittivity": 4.69, "refractive_index_at_589_nm": 2.26, "birefringence_at_long_wavelengths": 0.024, "birefringence_at_589_nm": 0.001, "abbe_number": null, "onset_of_direct_absorption_at_1_per_μm_eV": 2.73, "onset_above_band_gap_eV": 0.09, "onset_of_direct_absorption_at_10_per_μm_eV": 2.83, "direct_absorption_at_589_nm_per_μm": 0, "efficiency_of_an_ideal_solar_cell_0.5_μm_thick_by_direct_absorption_percent": 7.2}, "structure": {"cell": {"a": 4.061, "c": 7.136}, "sites": [["La", "1a", 0, 0, 0], ["Ce", "1b", "1/3", "2/3", 0.4219], ["O", "1a", 0, 0, 0.3368], ["O", "1b", "1/3", "2/3", 0.0888], ["Se", "1c", "2/3", "1/3", 0.7072]], "relaxed_in": "r²SCAN", "starting_structure": "a calculated one from the Open Quantum Materials Database"}, "ground_state": {"method": "r²SCAN", "program": "dft", "energy_above_hull_meV_per_atom": 1, "magnetic_order": "ferromagnetic", "kind_of_order_is_decided_in_this_method": false}, "notes_on_the_results": {"notes": ["Every transition is moved up by 2.18 eV, which makes the least direct gap 2.73 eV, as in HSE06. The band gap in HSE06 is 2.64 eV, and without phonons nothing is absorbed between the two.", "The transition across r²SCAN's least direct gap, at K, is weak: its Kane energy 2|p|²/m is 0.08 eV, as a mean over polarisations (0.11 across c and 0.00 along c). No transition at that point up to 3.0 eV higher has a mean Kane energy of 1 eV.", "Some polarisation reaches 1 per μm at 2.73 eV, and at 2.83 eV all of them do, a spread of 0.10 eV. By axis, it is first reached at 2.73 eV across c and 2.83 eV along c.", "Up to 10 eV, the mean ε₂, smoothed by 0.1 eV, has peaks of 1.7 at 2.9 eV, 0.65 at 4.0 eV and 9.4 at 9.7 eV.", "The mean index rises by 0.1276 from 656 to 486 nm, for an Abbe number of 9.8, which doesn't count, since the crystal absorbs at or near those wavelengths.", "Sunlight (AM1.5G) offers 4.6 mA/cm² above the band gap of 2.64 eV, of which a film 500 nm thick on a mirror, with no reflection at its front, absorbs 3.4 by direct transitions. With only the radiative loss of a perfect absorber with that gap, a film's efficiency would be 7.2%. That is as uncertain as the absorption near the edge.", "The shift exceeds the gap that it corrects, so the strength of the absorption near the edge is uncertain. Where that absorption is strong, the index is uncertain too, even at long wavelengths. In a magnet one shift for all transitions is crude, and those within an ion's own shell, which colour many such crystals, are missing. r²SCAN misplaces the f levels of La and Ce, so the transitions from or to them are unreliable.", "The remaining notes are on the crystal's structure and ground state.", "The magnetic order is undecided, since the lowest states are too close to rank with confidence.", "The gap depends on the order: in r²SCAN and on the same k-points, another state, with opposed spins and no net moment, has a gap that is 0.06 eV wider."]}, "run_times": {"this_property": ["HSE06 single point with band energies (5 atoms, 75 k-points, bands at 6 k-points, spin-polarised): 99 s on 16 vCPUs (Intel Xeon).", "r²SCAN single point with independent-particle optics, 2 runs (5 atoms, 576 k-points, spin-polarised): 2.5 min (1 k-point for the optics, 32 empty bands) and 19 min (45 empty bands, k·p interpolation between the k-points) on 4 vCPUs (Intel Xeon).", "Together these used 1.9 vCPU-hours."]}}